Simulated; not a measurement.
{"formula": "C25H25BrO5", "space_group": "P1", "property": "relaxed structure and formation energy", "method": {"name": "r²SCAN+rVV10", "program": "dft", "known_error": "On molecular and organic crystals with hydrogen in our tests, none with a Hubbard U, it put 14 formation energies 0.1 eV per atom below their measured enthalpies, and made volumes 5% too small, on average. Its competing phases and elements may have used any of our builds. Put on one zero, their energies agreed within 0.13 meV per atom in nine of ten, but about one magnetic run in fifty ended in another state."}, "notes": ["The hull is built from a list of measured and predicted phases of these elements, in the same method. Most of those were relaxed by a learned potential and then loosely by DFT, which in a few left the potential's cell as it was.", "The formation energy leaves out zero-point energy, which matters with so much hydrogen.", "The cohesive energy is relative to free atoms, and not to free molecules.", "An organic compound can lie far above the hull and still keep, since its bonds change only over high barriers.", "The groups are judged by their atoms' distances, and leave out bonds to metals.", "A label such as C1 counts that element's sites, in the structure's order.", "The formation energy is relative to graphite, H₂ molecules, O₂ molecules and solid Br₂.", "Our list of phases has no other structure of this formula, so none was compared.", "In a crystal of molecules, the gap in r²SCAN+rVV10 was typically 35 to 45% narrower than by G₀W₀ in our tests."], "values": {"formation_energy_eV_per_atom": -0.194, "energy_above_hull_meV_per_atom": 193, "cohesive_energy_eV_per_atom": 4.96, "band_gap_eV": 3.36, "gap_is_direct": false, "least_direct_gap_eV": 3.38, "density_g_per_cm3": 1.47, "volume_Å3_per_atom": 9.8, "magnetic_order": "none", "covalent_groups_of_non_metals_per_formula_unit": {"C25H25BrO5": 1}, "dimensions_of_bonding": 0, "is_polar": true, "nearest_neighbours_Å": {"C–H": 1.08, "C–O": 1.21, "C–C": 1.33, "C–Br": 1.9}, "neighbours": {"C1": "1 H at 1.09 Å and 3 C (1 at 1.51, 1 at 1.52 and 1 at 1.55 Å)", "C2, C6 and C23": "3 C at 1.39 to 1.52 Å", "C3, C4, C8, C11, C15, C16, C24 and C25": "1 H at 1.08 to 1.09 Å and 2 C at 1.38 to 1.40 Å (C–C–C 118 to 122°)", "C5": "4 C (1 at 1.54, 2 at 1.55 and 1 at 1.57 Å)", "C7 and C21": "2 O at 1.21 to 1.34 Å (123 to 126° apart) and 1 C at 1.49 to 1.54 Å", "C9": "1 O at 1.22 Å and 2 C at 1.46 and 1.57 Å", "C10, C12 and C14": "3 H at 1.09 Å and 1 C at 1.52 Å", "C13": "1 O at 1.49 Å and 3 C at 1.52 Å", "C17": "2 H at 1.08 Å (117° apart) and 1 C at 1.33 Å", "C18": "3 H at 1.09 Å and 1 O at 1.44 Å", "C19": "2 C at 1.38 and 1.39 Å (121° apart) and 1 Br at 1.90 Å", "C20": "3 C (1 at 1.33, 1 at 1.49 and 1 at 1.51 Å)", "C22": "2 H at 1.09 Å (107° apart) and 2 C at 1.50 and 1.55 Å (C–C–C 106°)", "H1, H2, H3, H4, H5, H6, H7, H8, H9, H10, H11, H12, H13, H14, H15, H16, H17, H18, H19, H20, H21, H22, H23, H24 and H25": "1 C at 1.08 to 1.09 Å", "O1 and O4": "2 C at 1.33 to 1.49 Å (115 to 123° apart)", "O2, O3 and O5": "1 C at 1.21 to 1.22 Å", "Br": "1 C at 1.90 Å"}, "lowest_mixture_of_other_formulas": [{"formula": "C", "share_of_atoms": 0.384}, {"formula": "CH4", "space_group": "I-43m", "share_of_atoms": 0.312, "formation_energy_eV_per_atom": -0.258, "structure_is_from": "the Materials Project"}, {"formula": "(H3O)Br·3H2O", "space_group": "P2_1", "share_of_atoms": 0.25, "formation_energy_eV_per_atom": -0.999, "structure_is_from": "the Materials Project"}, {"formula": "H2O", "space_group": "R-3", "share_of_atoms": 0.054, "formation_energy_eV_per_atom": -1.067, "structure_is_from": "the Materials Project"}], "energy_above_that_mixture_meV_per_atom": 193}, "structure": {"cell": {"a": 6.301, "b": 9.679, "c": 9.964, "alpha": 69.32, "beta": 75.98, "gamma": 79.95}, "sites": [["C", "1a", 0, 0, 0], ["C", "1a", -0.0109, 0.7378, 0.8104], ["C", "1a", 0.0141, 0.5066, 0.7696], ["C", "1a", 0.0394, 0.8022, 0.2413], ["C", "1a", 0.0724, 0.9441, 0.8666], ["C", "1a", 0.1809, 0.6887, 0.8669], ["C", "1a", 0.2074, 0.0567, 0.7383], ["C", "1a", 0.2022, 0.4559, 0.8311], ["C", "1a", 0.2427, 0.8048, 0.907], ["C", "1a", 0.2551, 0.2697, 0.4269], ["C", "1a", 0.2889, 0.5473, 0.8799], ["C", "1a", 0.3224, 0.0297, 0.3742], ["C", "1a", 0.3545, 0.1093, 0.4733], ["C", "1a", 0.5942, 0.0913, 0.4855], ["C", "1a", 0.6275, 0.7136, 0.28], ["C", "1a", 0.6994, 0.8349, 0.1612], ["C", "1a", 0.7049, 0.1891, 0.8869], ["C", "1a", 0.7365, 0.4446, 0.1354], ["C", "1a", 0.7636, 0.638, 0.3785], ["C", "1a", 0.8455, 0.1404, 0.9784], ["C", "1a", 0.8611, 0.2277, 0.0722], ["C", "1a", 0.8975, 0.889, 0.8176], ["C", "1a", 0.9088, 0.8779, 0.1375], ["C", "1a", 0.9048, 0.6466, 0.7595], ["C", "1a", 0.9689, 0.6822, 0.3625], ["H", "1a", 0.0716, 0.6246, 0.4425], ["H", "1a", 0.0798, 0.2739, 0.4298], ["H", "1a", 0.1509, 0.0257, 0.0179], ["H", "1a", 0.1489, 0.0371, 0.3713], ["H", "1a", 0.1992, 0.8385, 0.226], ["H", "1a", 0.2786, 0.3285, 0.4966], ["H", "1a", 0.277, 0.3447, 0.8389], ["H", "1a", 0.3329, 0.3256, 0.3141], ["H", "1a", 0.3865, 0.9132, 0.4127], ["H", "1a", 0.4094, 0.081, 0.2627], ["H", "1a", 0.4359, 0.5113, 0.9264], ["H", "1a", 0.4672, 0.678, 0.2955], ["H", "1a", 0.6199, 0.1494, 0.5551], ["H", "1a", 0.5885, 0.8951, 0.0874], ["H", "1a", 0.6156, 0.539, 0.1048], ["H", "1a", 0.601, 0.2915, 0.8815], ["H", "1a", 0.65, 0.9735, 0.529], ["H", "1a", 0.6951, 0.1354, 0.3769], ["H", "1a", 0.6876, 0.1308, 0.8161], ["H", "1a", 0.7085, 0.3913, 0.2537], ["H", "1a", 0.7423, 0.8799, 0.896], ["H", "1a", 0.7566, 0.6825, 0.7141], ["H", "1a", 0.9023, 0.4792, 0.0966], ["H", "1a", 0.8622, 0.9629, 0.7124], ["H", "1a", 0.9518, 0.4333, 0.7307], ["O", "1a", 0.2237, 0.0261, 0.6162], ["O", "1a", 0.2947, 0.1522, 0.7509], ["O", "1a", 0.3985, 0.8002, 0.9609], ["O", "1a", 0.7084, 0.3444, 0.0645], ["O", "1a", 0.9995, 0.198, 0.1468], ["Br", "1a", 0.6587, 0.4722, 0.5393]], "relaxed_in": "r²SCAN+rVV10", "before_relaxation": {"source": "a measured one from the Crystallography Open Database", "space_group": "P1", "cell": {"a": 6.46, "b": 9.789, "c": 10.074, "alpha": 70.73, "beta": 76.16, "gamma": 79.31}, "sites": [["C", "1a", 0, 0, 0], ["C", "1a", 0.0011, 0.7382, 0.8098], ["C", "1a", 0.028, 0.5087, 0.7691], ["C", "1a", 0.0367, 0.8062, 0.2347], ["C", "1a", 0.0767, 0.944, 0.8671], ["C", "1a", 0.1871, 0.6906, 0.8659], ["C", "1a", 0.2064, 0.0557, 0.7457], ["C", "1a", 0.2113, 0.4604, 0.829], ["C", "1a", 0.2467, 0.8076, 0.9052], ["C", "1a", 0.2532, 0.2724, 0.4495], ["C", "1a", 0.2949, 0.5514, 0.8775], ["C", "1a", 0.3214, 0.0434, 0.3802], ["C", "1a", 0.3513, 0.1148, 0.486], ["C", "1a", 0.5848, 0.0955, 0.4988], ["C", "1a", 0.6318, 0.7299, 0.2742], ["C", "1a", 0.7036, 0.844, 0.1569], ["C", "1a", 0.7181, 0.1893, 0.885], ["C", "1a", 0.7382, 0.4452, 0.1341], ["C", "1a", 0.7628, 0.6555, 0.3708], ["C", "1a", 0.8493, 0.1407, 0.9778], ["C", "1a", 0.8608, 0.2278, 0.0724], ["C", "1a", 0.9083, 0.8893, 0.8157], ["C", "1a", 0.91, 0.882, 0.1331], ["C", "1a", 0.9201, 0.6466, 0.7597], ["C", "1a", 0.9644, 0.6937, 0.3539], ["H", "1a", 0.0523, 0.6438, 0.4226], ["H", "1a", 0.1005, 0.2775, 0.4487], ["H", "1a", 0.132, 0.0223, 0.0205], ["H", "1a", 0.1681, 0.0513, 0.3796], ["H", "1a", 0.1762, 0.8324, 0.222], ["H", "1a", 0.2687, 0.3151, 0.5215], ["H", "1a", 0.2797, 0.3641, 0.8366], ["H", "1a", 0.3268, 0.3266, 0.3548], ["H", "1a", 0.3797, 0.9404, 0.4084], ["H", "1a", 0.3971, 0.0925, 0.2841], ["H", "1a", 0.4211, 0.52, 0.9172], ["H", "1a", 0.4925, 0.703, 0.2879], ["H", "1a", 0.5988, 0.1423, 0.568], ["H", "1a", 0.6112, 0.8971, 0.0919], ["H", "1a", 0.6282, 0.5292, 0.1166], ["H", "1a", 0.6307, 0.2799, 0.8784], ["H", "1a", 0.6352, 0.9913, 0.5316], ["H", "1a", 0.6712, 0.1403, 0.4052], ["H", "1a", 0.7113, 0.1336, 0.8251], ["H", "1a", 0.7202, 0.3947, 0.2372], ["H", "1a", 0.7693, 0.8871, 0.8838], ["H", "1a", 0.7938, 0.6778, 0.72], ["H", "1a", 0.8809, 0.4785, 0.0989], ["H", "1a", 0.8857, 0.9534, 0.72], ["H", "1a", 0.9757, 0.4456, 0.7339], ["O", "1a", 0.2246, 0.0294, 0.6216], ["O", "1a", 0.2873, 0.1475, 0.7634], ["O", "1a", 0.3999, 0.8046, 0.9559], ["O", "1a", 0.7169, 0.3467, 0.06], ["O", "1a", 0.9867, 0.1956, 0.1509], ["Br", "1a", 0.6575, 0.5006, 0.5309]]}}, "measured": ["Measured at 150 K: a = 6.460 Å, b = 9.789 Å, c = 10.074 Å, α = 70.73°, β = 76.16° and γ = 79.31° (Kamlar et al., Organic & biomolecular chemistry, 2014; COD 7153846). The relaxed volume is 5.3% smaller. In the measured cell, the relaxed fractional coordinates put every atom but H within 0.23 Å of its measured place, and every H within 0.39 Å. A measured place of H is often rough, above all where it was found with X-rays, which hardly see H and put it too near the atom that it is bonded to."], "notes_on_the_results": {"notes": ["DFT reaches this structure both by itself and after a learned potential has taken the relaxation's first steps. No distortion of lower symmetry was looked for, except any that an order of spins or orbitals brings, so the crystal may be unstable against one.", "Its volume ends 5% smaller than in the measured structure from which it began. The calculation leaves out thermal and zero-point expansion.", "The strongest bonds, judged by their lengths, form separate C₂₅H₂₅O₅Br groups, and the shortest contact between those is H–H at 2.12 Å. Between atoms other than H it is C–O at 3.14 Å.", "No moments survive from a start with parallel spins.", "The band gap is indirect, from the zone-boundary point k = (0.5, 0.5, 0.5) to the zone-boundary point k = (0.5, 0.5, 0). The least direct gap lies at the zone-boundary point k = (0.5, 0.5, 0.5). Here k is in the reciprocal axes of the conventional cell."]}, "run_times": {"relaxation_and_ground_state": ["The learned potential PET-MAD, first guess at the structure, which DFT may not use (56 atoms): 34 s on 4 vCPUs (Intel Xeon).", "r²SCAN+rVV10 single point, 2 runs (56 atoms, 18 k-points, spin-polarised): 13 to 20 s each on 16 vCPUs (AMD EPYC).", "r²SCAN+rVV10 relaxation, 3 runs (56 atoms): from 25 s (12 k-points, 12 steps) to 41 s (18 k-points, 13 steps) on 16 vCPUs (AMD EPYC), summing to 97 s.", "r²SCAN+rVV10 single point with band energies, 2 runs (56 atoms, 24 k-points): 31 s (bands at 45 k-points) and 36 s (bands at 86 k-points) on 16 vCPUs (AMD EPYC).", "Together these used 55 vCPU-minutes."]}}